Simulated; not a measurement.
{"formula": "Rb3Pb2CuCl9", "space_group": "P-3m1", "property": "magnetic ground state among collinear orders", "method": {"name": "r²SCAN+rVV10", "program": "dft", "known_error": "On oxides and halides that come out as metals without a U in our tests, it told rightly whether a magnet has a net moment or is an antiferromagnet in 25 of 44, and gave moments to 32 of 38 that have no magnetic order. Its competing phases and elements may have used any of our builds. Put on one zero, their energies agreed within 0.13 meV per atom in nine of ten, but about one magnetic run in fifty ended in another state."}, "notes": ["The moments are spins alone, and a site's is that within a sphere whose radius is about 0.4 of its atom's shortest bond.", "A label such as Cl2 counts that element's sites, in the structure's order.", "The values with spin–orbit coupling rest on a further run, with no atom moved and the spins started along c. All the others leave it out.", "r²SCAN binds monovalent Cu in halides too weakly against divalent Cu and the metal, by 0.3 to 0.5 eV for each Cu atom in our tests against measurement. So it makes the real CuCl, CuBr and CuI unstable, and halides with less Cu too stable.", "Without a U, r²SCAN+rVV10 can turn an insulating oxide or halide with moments into a metal.", "r²SCAN+rVV10 can give a metal moments that are too large, or that the real one lacks, and can choose the wrong order."], "caution": "Some of these results are doubtful; see the notes after them.", "values": {"magnetic_order": "antiferromagnetic", "kind_of_order_is_decided_in_this_method": true, "net_moment_μB_per_formula_unit": 0.0, "site_moments_μB": {"Cu": [0.45, -0.45], "Cl2": [0.04, -0.04]}, "with_spin_orbit": {"sizes_of_spin_moments_μB": {"Cu": 0.43}}, "without_it_on_the_same_k_points": {"sizes_of_spin_moments_μB": {"Cu": 0.44}}, "list_of_orders": [{"order": "the ground state's order (spins opposed in none of the Cu–Cu pairs at 7.50 Å and all at 9.18 Å)", "energy_meV_per_magnetic_atom": -3.3}, {"order": "parallel spins", "energy_meV_per_magnetic_atom": 0}, {"order": "spins opposed in 1/3 of the Cu–Cu pairs at 7.50 Å and none at 9.18 Å", "energy_meV_per_magnetic_atom": 4.5}, {"order": "spins opposed in 2/3 of the Cu–Cu pairs at 7.50 Å and none at 9.18 Å", "energy_meV_per_magnetic_atom": 17.1}]}, "structure": {"cell": {"a": 7.501, "c": 9.182}, "sites": [["Rb", "1a", 0, 0, 0], ["Rb", "2d", "1/3", "2/3", 0.3352], ["Pb", "2d", "1/3", "2/3", 0.8092], ["Cu", "1b", 0, 0, 0.5], ["Cl", "3e", 0.5, 0, 0], ["Cl", "6i", 0.152, 0.848, 0.652]], "relaxed_in": "r²SCAN+rVV10", "starting_structure": "a calculated one from the Alexandria database"}, "ground_state": {"method": "r²SCAN+rVV10", "program": "dft", "energy_above_hull_meV_per_atom": 69}, "notes_on_the_results": {"notes": ["By their coarse meshes of k-points, the list's energies can be several meV off.", "Spins are parallel out to 7.50 Å, and opposed in all of the Cu–Cu pairs at 9.18 Å and in all at 11.86 Å. The spins form alternating (001) layers, 9.2 Å apart. With its spins parallel, the net moment is 0.98 μB per formula unit, which counts the spin outside the spheres too.", "This is the lowest state found from eight collinear starts. The list's distances and energies, per Cu, are from rougher runs with fewer k-points, on the structure relaxed from parallel spins. With the two compared states relaxed and with the full k-points, this state lies 9.8 meV per Cu below parallel spins. The list leaves out further states, from +17.4 up.", "The Cu ions lie on a symmetry axis and, by a rough count from the net moment, may have their d level partly filled. Uniform strains that split it led to no clearly lower state, but no run started from a Jahn–Teller distortion that alternates from ion to ion. So r²SCAN+rVV10 could have missed a gap that needs such a distortion, or an order of the orbitals or charges.", "The ground state's Fermi level lies about 0.3 eV below a gap of about 2.6 eV, with 2 holes between them for every 30 atoms."]}}